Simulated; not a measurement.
{"formula": "NaLiNpSe3", "space_group": "P2_1/m", "property": "effective masses", "method": {"name": "r²SCAN+rVV10 without spin–orbit coupling or phonons, as the bare bands' conductivity masses, averaged over each edge's carriers at 300 K", "program": "The DFT code and BoltzTraP2 26.3.1"}, "notes": ["A carrier's mass is the harmonic mean over directions.", "The distance to the next band is the least at one k-point, among the states within 0.1 eV of the edge.", "The moments are held in their order, which a real crystal may have lost at 300 K. Another order, even of nearly the same energy, can halve or double a heavy mass.", "Values are capped at 50 mₑ. A heavier mass is only rough, and the interpolation's noise can make it far too light.", "In reality an actinide's 5f bands are much changed by spin–orbit coupling and by correlation, which are left out, so the figures for any edge that is made of them are only a rough guide.", "The remaining notes are on the crystal's structure and ground state.", "A partly filled 5f shell has several states in r²SCAN, and a calculation can end in one that is up to 0.1 eV per atom above the lowest, with another gap and another ranking of the magnetic orders.", "The ground state's moments on neptunium are the spins alone, without the orbital moments that spin–orbit coupling brings. The real moments on neptunium, and their order, may be quite different, or they may vanish.", "r²SCAN puts the filled 5f levels of neptunium too high and the empty ones too low, so the real gap may be much wider than r²SCAN's.", "r²SCAN+rVV10 can choose the wrong magnetic order, or give one to a crystal that really has none."], "caution": "Some of these results are doubtful; see the notes after them.", "values": {"electron_mass_mₑ": 12, "electron_masses_by_direction_mₑ": {"along b": 4.6, "along [101]": 36, "at 19° from [10−1]": "over 50"}, "electron_density_of_states_mass_mₑ": 19, "effective_density_of_conduction_states_at_300_K_per_cm3": 2e+21, "distance_to_the_next_conduction_band_of_its_spin_eV": 0.0, "hole_mass_mₑ": 4.9, "hole_masses_by_direction_mₑ": {"along b": 2.3, "at 10° from [101]": 7.6, "at 25° from a": 25}, "hole_density_of_states_mass_mₑ": 6.8, "effective_density_of_valence_states_at_300_K_per_cm3": 4.4e+20, "distance_to_the_next_valence_band_of_its_spin_eV": 0.0}, "structure": {"cell": {"a": 7.13, "b": 4.152, "c": 9.777, "beta": 91.52}, "sites": [["Na", "2e", 0.0834, 0.25, 0.1781], ["Li", "2e", 0.7814, 0.25, 0.4831], ["Np", "2e", 0.4089, 0.25, 0.8138], ["Se", "2e", 0.089, 0.25, 0.6598], ["Se", "2e", 0.4342, 0.25, 0.3372], ["Se", "2e", 0.7282, 0.25, 0.0061]], "relaxed_in": "r²SCAN+rVV10", "starting_structure": "a calculated one from the Alexandria database"}, "ground_state": {"method": "r²SCAN+rVV10", "program": "dft", "energy_above_hull_meV_per_atom": 28, "magnetic_order": "antiferromagnetic"}, "notes_on_the_results": {"notes": ["Electrons: 4.57 mₑ along b, 36.0 along [101] and 180 at 19° from [10−1], with a harmonic mean of 11.9. Their density-of-states mass, with all bands and valleys, is 18.7 mₑ. Two bands of one spin meet at the edge, to within 5 meV.", "The gap of these bands, 1.01 eV, is well under HSE06's, 1.94, so their edges may be other states than the real ones, or have other shapes.", "The magnetic cell is twice as large as the crystal's primitive cell. That folds the bands, so the next band can be the same one, brought from another wavevector.", "The remaining notes are on the crystal's structure and ground state.", "The crystal's relaxation moved far from the starting structure."], "on_the_method": {"known_error": "We have no test on magnets or on bands as narrow as its electrons' and holes', whose masses depend strongly on the functional, and whose real carriers often hop as small polarons."}}, "run_times": {"this_property": ["r²SCAN+rVV10 single point with band energies, 6 runs (24 atoms, 72 k-points, spin-polarised): from 8.6 min (bands at 1 k-point) to 19 min (bands at 320 k-points) on 16 vCPUs (Intel Xeon), summing to 91 min.", "BoltzTraP2, band interpolation and Boltzmann transport (24 atoms, 24 bands, 474 irreducible k-points): 8 s on 4 vCPUs (AMD EPYC).", "Together these used 24 vCPU-hours."]}}